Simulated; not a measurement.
{"formula": "Bi25GaO39", "space_group": "P1", "property": "effective masses", "method": {"name": "r²SCAN without spin–orbit coupling or phonons, as the bare bands' conductivity masses, averaged over each edge's carriers at 300 K", "program": "The DFT code and BoltzTraP2 26.3.1", "known_error": "Without spin–orbit coupling, masses in compounds of Tl, Pb, Bi, Po or At can be far off, and in our tests on two lead chalcogenides were about four times the measured ones or more."}, "notes": ["A carrier's mass is the harmonic mean over directions.", "The distance to the next band is the least at one k-point, among the states within 0.1 eV of the edge.", "Spin–orbit coupling on its heavy atoms can change the masses markedly.", "The calculated cell is nearly 2 copies of a smaller one. That folds the bands, so the next band can be the same one, brought from another wavevector.", "The remaining notes are on the crystal's structure and ground state.", "With spin–orbit coupling a gap in r²SCAN is usually too narrow, so it needn't be nearer the real one than the gap without."], "caution": "The crystal's structure or ground state is in some doubt; see the notes after the results.", "structure": {"cell": {"a": 8.879, "b": 8.917, "c": 14.404, "alpha": 90.49, "beta": 90.35, "gamma": 109.78}, "sites": [["Bi", "1a", 0, 0, 0], ["Bi", "1a", -0.0093, 0.3274, 0.5182], ["Bi", "1a", 0.0312, 0.6745, 0.6737], ["Bi", "1a", 0.094, 0.6238, 0.9245], ["Bi", "1a", 0.1637, 0.8296, 0.1884], ["Bi", "1a", 0.2048, 0.1954, 0.3286], ["Bi", "1a", 0.2458, 0.0747, 0.5759], ["Bi", "1a", 0.2575, 0.734, 0.435], ["Bi", "1a", 0.2844, 0.4213, 0.7579], ["Bi", "1a", 0.3459, 0.0473, 0.8391], ["Bi", "1a", 0.3502, 0.3806, 0.0089], ["Bi", "1a", 0.4443, 0.594, 0.237], ["Bi", "1a", 0.4908, 0.8289, 0.6709], ["Bi", "1a", 0.4948, 0.4823, 0.5016], ["Bi", "1a", 0.5032, 0.8379, 0.0175], ["Bi", "1a", 0.5411, 0.1866, 0.167], ["Bi", "1a", 0.593, 0.1214, 0.4161], ["Bi", "1a", 0.6543, 0.3284, 0.6891], ["Bi", "1a", 0.7102, 0.6765, 0.8521], ["Bi", "1a", 0.7547, 0.257, 0.9379], ["Bi", "1a", 0.7982, 0.9295, 0.247], ["Bi", "1a", 0.8206, 0.867, 0.5095], ["Bi", "1a", 0.8438, 0.5477, 0.3373], ["Bi", "1a", 0.9154, 0.0828, 0.7451], ["Bi", "1a", 0.9961, 0.3606, 0.1574], ["Ga", "1a", 0.7668, 0.6047, 0.0902], ["O", "1a", 0.0086, 0.1058, 0.2107], ["O", "1a", 0.0166, 0.6088, 0.4567], ["O", "1a", 0.09, 0.3192, 0.0326], ["O", "1a", 0.1558, 1.0021, 0.7067], ["O", "1a", 0.1846, 0.6669, 0.7815], ["O", "1a", 0.1971, 0.1494, 0.9042], ["O", "1a", 0.211, 0.6635, 0.2725], ["O", "1a", 0.2583, 0.7239, 0.5929], ["O", "1a", 0.2652, 0.8326, 0.9738], ["O", "1a", 0.274, 0.3154, 0.5927], ["O", "1a", 0.2945, 0.357, 0.2209], ["O", "1a", 0.3094, 0.035, 0.2794], ["O", "1a", 0.3195, 0.5284, 0.4202], ["O", "1a", 0.3334, 0.5278, 0.9015], ["O", "1a", 0.3853, 0.6059, 0.0924], ["O", "1a", 0.4484, 0.2858, 0.4044], ["O", "1a", 0.4572, 0.2952, 0.7886], ["O", "1a", 0.4773, 0.9274, 0.148], ["O", "1a", 0.4813, 0.0995, 0.604], ["O", "1a", 0.4893, 0.5909, 0.7082], ["O", "1a", 0.52, 0.1123, 0.9623], ["O", "1a", 0.5749, 0.8025, 0.537], ["O", "1a", 0.652, 0.5077, 0.1947], ["O", "1a", 0.6656, 0.5053, 0.9823], ["O", "1a", 0.6897, 0.6434, 0.404], ["O", "1a", 0.688, 0.1842, 0.2799], ["O", "1a", 0.7022, 0.1613, 0.7723], ["O", "1a", 0.7578, 0.3299, 0.4711], ["O", "1a", 0.7689, 0.2241, 0.0926], ["O", "1a", 0.7829, 0.819, 0.0941], ["O", "1a", 0.7695, 0.8501, 0.7222], ["O", "1a", 0.8127, 0.5292, 0.7844], ["O", "1a", 0.8247, 0.0418, 0.919], ["O", "1a", 0.8202, 0.0214, 0.4028], ["O", "1a", 0.8837, 0.0989, 0.5922], ["O", "1a", 0.9582, 0.7959, 0.2854], ["O", "1a", 0.9575, 0.7942, 0.9038], ["O", "1a", 0.9662, 0.4203, 0.6475], ["O", "1a", 0.972, 0.5912, 0.0987]], "relaxed_in": "r²SCAN", "starting_structure": "a calculated one from the Materials Project"}, "values": {"electron_mass_mₑ": 0.94, "electron_masses_by_direction_mₑ": {"at 10° from [1−1−1]": 0.78, "at 20° from the normal to the bc plane": 1.0, "at 27° from [01−1]": 1.1}, "electron_density_of_states_mass_mₑ": 1.6, "effective_density_of_conduction_states_at_300_K_per_cm3": 5e+19, "distance_to_the_next_conduction_band_eV": 0.01, "hole_mass_mₑ": 2.6, "hole_masses_by_direction_mₑ": {"at 8° from b": 1.8, "at 9° from the normal to the bc plane": 2.6, "at 6° from the normal to the ab plane": 4.2}, "hole_density_of_states_mass_mₑ": 2.5, "effective_density_of_valence_states_at_300_K_per_cm3": 9.7e+19, "distance_to_the_next_valence_band_eV": 0.02}, "ground_state": {"method": "r²SCAN", "program": "dft", "energy_above_hull_meV_per_atom": 3, "magnetic_order": "none"}, "notes_on_the_results": {"notes": ["The remaining notes are on the crystal's structure and ground state.", "The ground state's band edges weren't searched for again with spin–orbit coupling, so its gap with that may be too wide.", "Without spin–orbit coupling, a wide gap in r²SCAN of an oxide of Bi is typically within about 10% of the measured edge of absorption."]}, "run_times": {"this_property": ["r²SCAN single point with band energies, 6 runs (65 atoms, 12 k-points): from 74 s (bands at 31 k-points) to 12 min (bands at 320 k-points) on 16 vCPUs (AMD EPYC), summing to 45 min.", "BoltzTraP2, band interpolation and Boltzmann transport (65 atoms, 15 bands, 663 irreducible k-points): 27 s on 4 vCPUs (AMD EPYC).", "Together these used 12 vCPU-hours."]}}